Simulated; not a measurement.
{"formula": "C8H6N4O2", "space_group": "P2_1/c", "property": "effective masses", "method": {"name": "r²SCAN+rVV10 without spin–orbit coupling or phonons, as the bare bands' conductivity masses, averaged over each edge's carriers at 300 K", "program": "The DFT code and BoltzTraP2 26.3.1", "known_error": "We have no test on crystals of molecules or on bands as narrow as its electrons', whose masses depend strongly on the functional, and whose real carriers often hop as small polarons."}, "notes": ["A carrier's mass is the harmonic mean over directions.", "The distance to the next band is the least at one k-point, among the states within 0.1 eV of the edge.", "Values are capped at 50 mₑ. A heavier mass is only rough, and the interpolation's noise can make it far too light.", "Coordinates of k are in the reciprocal axes of the conventional cell.", "The remaining notes are on the crystal's structure and ground state.", "In a crystal of molecules, the gap in r²SCAN+rVV10 was typically 35 to 45% narrower than by G₀W₀ in our tests."], "caution": "The crystal's structure or ground state is in some doubt; see the notes after the results.", "structure": {"cell": {"a": 3.606, "b": 15.898, "c": 13.658, "beta": 105.13}, "sites": [["C", "4e", 0.0679, 0.0077, 0.3684], ["C", "4e", 0.0926, 0.5607, 0.8062], ["C", "4e", 0.0732, 0.0513, 0.7982], ["C", "4e", 0.107, 0.5825, 0.1711], ["C", "4e", 0.2035, 0.1972, 0.8704], ["C", "4e", 0.2457, 0.5236, 0.3383], ["C", "4e", 0.2603, 0.5911, 0.275], ["C", "4e", 0.3101, 0.6369, 0.8521], ["H", "4e", 0.1219, 0.6336, 0.1198], ["H", "4e", 0.1965, 0.0021, 0.4489], ["H", "4e", 0.2939, 0.2261, 0.809], ["H", "4e", 0.3708, 0.5282, 0.4192], ["H", "4e", 0.3949, 0.6493, 0.3074], ["H", "4e", 0.4419, 0.1873, 0.5195], ["O", "4e", 0.4076, 0.6932, 0.8033], ["O", "4e", 0.3993, 0.636, 0.9523], ["N", "4e", 0.003, 0.1018, 0.9593], ["N", "4e", 0.0742, 0.1698, 0.0116], ["N", "4e", 0.0823, 0.1175, 0.8692], ["N", "4e", 0.2004, 0.2304, 0.9584]], "relaxed_in": "r²SCAN+rVV10", "starting_structure": "a measured one from the Crystallography Open Database"}, "values": {"electron_mass_mₑ": 7.1, "electron_masses_by_direction_mₑ": {"at 2° from a": 3.8, "along b": 10, "at 2° from the normal to the ab plane": 17}, "electron_density_of_states_mass_mₑ": 6.5, "effective_density_of_conduction_states_at_300_K_per_cm3": 4.1e+20, "conduction_bottom_at": "zone-boundary point k = (0.5, 0, 0)", "distance_to_the_next_conduction_band_eV": 0.0, "hole_mass_mₑ": 2.9, "hole_masses_by_direction_mₑ": {"along a": 0.97, "normal to the ab plane": "over 50", "along b": "over 50"}, "hole_density_of_states_mass_mₑ": 7.0, "effective_density_of_valence_states_at_300_K_per_cm3": 4.6e+20, "valence_top_at": "Γ", "distance_to_the_next_valence_band_eV": 0.0}, "ground_state": {"method": "r²SCAN+rVV10", "program": "dft", "energy_above_hull_meV_per_atom": 294, "magnetic_order": "none"}, "notes_on_the_results": {"notes": ["Holes, whose edge lies at Γ: 0.97 mₑ along a, 330 normal to the ab plane and 340 along b, with a harmonic mean of 2.90. Their density-of-states mass, with all bands and valleys, is 6.97 mₑ. At the edge's own wavevector, the next band lies 0.01 eV lower. Among the states within 0.1 eV of the edge, that vertical distance falls to zero.", "The remaining notes are on the crystal's structure and ground state.", "Its volume ends 7% smaller and its cell's a ends 6% shorter than in the measured structure from which it began. The calculation leaves out thermal and zero-point expansion."]}, "run_times": {"this_property": ["r²SCAN+rVV10 single point with band energies, 6 runs (80 atoms, 20 k-points): from 8 s (bands at 1 k-point) to 60 s (bands at 320 k-points) on 16 vCPUs (AMD EPYC), summing to 3.7 min.", "BoltzTraP2, band interpolation and Boltzmann transport (80 atoms, 8 bands, 404 irreducible k-points): 4 s on 4 vCPUs (AMD EPYC).", "Together these used 59 vCPU-minutes."]}}